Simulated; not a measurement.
{"property": "adsorption energy", "adsorbate": "Mo(CO)6", "adsorbate_name": "hexacarbonylmolybdenum", "adsorbate_formula": "C6MoO6", "surface": "a free monolayer of WS₂", "series": ["Adsorption of compounds of Mo on a free monolayer of WS₂, changing the ligands", "Adsorption of Mo(CO)6 on layered materials, changing the material"], "definition": "The energy of the slab with one adsorbate, less those of the relaxed clean slab and the free adsorbate, so that a negative one means binding. It has no zero-point, thermal or spin–orbit term.", "method": "Plane-wave PAW DFT, with a dipole correction and Gaussian smearing of 0.01 eV, extrapolated to none. r²SCAN+rVV10 relaxed the slabs at a cutoff of 570 eV with a shifted 2×2 mesh. rev-vdW-DF2, RPBE-D3, HSE06-D3 and ωB97M-V are self-consistent single points on those structures, at 510 eV (570 for ωB97M-V). D3 is the dftd3 library's, with zero damping for RPBE and Becke–Johnson damping for HSE06. The free adsorbate is in a box, at Γ, relaxed from a conformer that the learned potential OrbMol chose. The DFT code's cutoffs are the middle of a smooth edge, and its single points have its search for lower electronic states. The slab's runs have no spin, and that with the adsorbate was tested for a magnetic state.", "slab": "The sheet has the bulk crystal's lattice, and one atom is held so that it can't drift. Its cell has 32 S and 16 W, and one adsorbate on one side, which is 0.72 per nm².", "search": "The learned potential PET-MAD with D3 and another learned potential proposed poses from 240 starts and 54 further moves. DFT took a few steps in 10 trials, and went on to relax 4. The search was for the whole molecule, and didn't look for its reactions, whose products may lie much lower. Starts were put in contact, so a barrier may lie between the gas and a structure here.", "known_errors": "Against 9 measured energies of hydrocarbons, N₂ and CO on graphite or graphene, r²SCAN+rVV10 passed our check. It missed them by 0.01 eV on average (3% of their mean), and changes between like cases by 0.02 eV (7%). The other methods' errors in the energies were 6% in rev-vdW-DF2 and 6% in RPBE-D3. None of those adsorbates had Mo, so this case counts as unchecked. In 76 adsorptions of molecules on silicon and, less often, its oxide and nitride, mostly weak ones, the mean differences from our values corrected to CCSD(T) were 8% (0.05 eV) for r²SCAN+rVV10, 10% for rev-vdW-DF2, 12% for ωB97M-V, 15% for RPBE-D3 and 17% for HSE06-D3. In 70 random cases, two searches that were at least as thorough as this one differed by over 0.05 eV in five (by up to 1.2 eV, or about 50%), and in a sixth only one of them found a minimum with the molecule whole. So a lower structure is missed in a few per cent or more. In 25 cases, 1.3 to 2 times the area moved the energy by 0.02 eV on average (1%), and 0.19 at most. In 27 cases on nine crystalline faces, a slab half as thick again moved it by 0.01 eV on average (1%) and 0.08 at most, but on rutile TiO₂(110) the thickness moved it by up to 0.3 eV (12%).", "adsorption_energy_eV": {"r²SCAN+rVV10": -0.37, "rev-vdW-DF2": -0.33, "RPBE-D3": -0.43, "HSE06-D3": -0.61, "ωB97M-V": -0.45}, "agreement": "The 5 functionals agree on the sign. They span 0.28 eV, or 76% of r²SCAN+rVV10's value.", "in_r²SCAN+rVV10": {"geometry": {"about": "A bond here is a distance within 0.4 Å of the sum of two covalent radii, or 0.3 Å with H.", "binding": "No atom of it is within bonding distance of the surface, and it has no ordinary hydrogen bond.", "pair_that_comes_nearest_to_a_bond_ang": {"adsorbate O to surface S": 3.37}, "height_of_its_lowest_O_over_the_outermost_S_ang": 2.95, "largest_move_in_the_slab_but_for_H_ang": {"S": 0.01}, "shortest_distance_to_its_periodic_images_ang": 8.19}, "parts_of_the_energy_eV": {"straining_the_slab": 0.0, "straining_the_adsorbate": 0.01, "joining_the_two_in_those_shapes": -0.38}, "rVV10's_term_within_the_whole_eV": -0.33, "bader_charges_e": {"net_on_the_adsorbate's_atoms": -0.02}, "dipole_of_the_free_adsorbate_debye": 0.0, "shift_of_the_vacuum_level_on_adsorption_eV": -0.03, "structure": {"about": "In Å, from the slab's nearest atom, with z along the outward normal.", "cell_ang": [[12.682, 0.0, 0.0], [-6.341, 10.983, 0.0], [0.0, 0.0, 24.0]], "adsorbate": ["Mo 0.01 3.58 4.70", "C -0.97 2.20 5.87", "O -1.51 1.44 6.52", "C 1.68 3.39 5.89", "O 2.60 3.28 6.55", "C -0.67 5.08 5.92", "O -1.05 5.91 6.60", "C 0.72 2.03 3.54", "O 1.14 1.15 2.96", "C -1.69 3.77 3.57", "O -2.67 3.88 2.98", "C 1.01 4.99 3.58", "O 1.57 5.79 3.00"], "nearest_atoms_of_the_slab": ["S 0.00 0.00 0.00", "S -1.58 2.74 0.00", "S 1.59 2.75 0.00", "S 0.00 5.49 0.00", "S 3.18 5.49 0.00", "S -3.17 5.50 0.00", "S 3.17 0.00 0.01", "S -4.75 2.75 0.01", "S 1.59 8.24 0.01", "W 1.59 0.92 -1.56"]}}, "orbital_levels_from_the_vacuum_eV": {"about": "A thin slab's edges differ from a thick crystal's, and may be those of either face. An empty level within 1.2 eV of the vacuum is left out.", "r²SCAN+rVV10": {"clean_slab_over_the_whole_zone": {"highest_filled": -5.95, "lowest_empty": -3.98}, "free_adsorbate": {"highest_filled": -6.56, "lowest_empty": -2.65}, "clean_slab_on_the_mesh": {"highest_filled": -6.01, "lowest_empty": -3.9}, "with_the_adsorbate_on_the_mesh": {"highest_filled": -5.97, "lowest_empty": -3.87, "shares_of_those_on_the_adsorbate": [0.01, 0.0]}}, "HSE06": {"clean_slab_over_the_whole_zone": {"highest_filled": -6.12, "lowest_empty": -3.79}, "free_adsorbate": {"highest_filled": -6.91, "lowest_empty": -2.27}, "clean_slab_on_the_mesh": {"highest_filled": -6.19, "lowest_empty": -3.69}, "with_the_adsorbate_on_the_mesh": {"highest_filled": -6.18, "lowest_empty": -3.68, "shares_of_those_on_the_adsorbate": [0.0, 0.0]}}}, "runs_below": "They are those on the slab with its adsorbate, and any that ran out of memory. The references' had like inputs, and are left out with their warnings. The first steps were stopped after six on purpose, which the DFT code can call a failure.", "run_times": ["relaxations with a learned potential, and not DFT (61 atoms): 12 s on one shared H100.", "search for poses with the learned potential PET-MAD-S 1.6.0 and D3 (61 atoms): 800 s on 16 vCPUs (AMD EPYC).", "r²SCAN+rVV10 first steps from several poses in the DFT code, 3 runs (61 atoms): 388 to 1,657 s each on 8 vCPUs (AMD EPYC, Intel Xeon).", "r²SCAN+rVV10 relaxation, 4 runs (61 atoms): 59 to 323 s each on 8 vCPUs (AMD EPYC, Intel Xeon).", "r²SCAN+rVV10 single point, 2 runs (61 atoms): 209 to 353 s each on 8 vCPUs (AMD EPYC).", "rev-vdW-DF2 and RPBE single points (61 atoms): 46 s on 8 vCPUs (AMD EPYC).", "HSE06 single point (61 atoms): 1,157 s on 8 vCPUs (AMD EPYC).", "run in the DFT code that needed more memory: 2,394 s on 8 vCPUs (AMD EPYC).", "ωB97M-V single point (61 atoms): 2,294 s on 16 vCPUs (AMD EPYC)."]}